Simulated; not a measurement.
{"formula": "ScHfFeIr", "space_group": "F-43m", "property": "relaxed structure and formation energy", "method": {"name": "r²SCAN", "program": "dft", "known_error": "On magnetic metals in our tests, it missed measured formation enthalpies by 0.08 eV per atom and volumes by 2% on average. Its competing phases and elements may have used any of our builds. Put on one zero, their energies agreed within 0.13 meV per atom in nine of ten, but about one magnetic run in fifty ended in another state."}, "notes": ["A learned potential took the relaxation's first steps, and DFT finished it. No distortion of lower symmetry was looked for, except any that an order of spins or orbitals brings, so the crystal may be unstable against one.", "The values with spin–orbit coupling rest on a further run, with no atom moved and the spins started along c. All the others leave it out.", "The hull is built from a list of measured and predicted phases of these elements, in the same method. Most of those were relaxed by a learned potential and then loosely by DFT, which in a few left the potential's cell as it was.", "In our tests the cohesive energies of 22 transition metals missed by 0.4 eV per atom on average, and a compound carries its elements' errors in proportion.", "The states at the Fermi level are averaged over about 0.1 eV.", "Our list of phases has no other structure of this formula, so none was compared.", "r²SCAN puts the magnetic metals Cr, Fe and Co too low in energy beside many of their compounds, so one that has been made can seem unstable, most of all where that element is among its competing phases. In our tests, the formation energies of CoSb, Co₂P, Zr₂Co, HfCo₂, FeGe, FeSi and Cr₃Si lay about 0.1 to 0.2 eV per atom above measured ones, but those of Pt's alloys with Cr or Fe (CrPt₃, FePt, FePt₃ and Fe₃Pt) lay about as far below.", "r²SCAN can give a metal moments that are too large, or that the real one lacks, and can choose the wrong order."], "caution": "Some of these results are doubtful; see the notes after them.", "values": {"formation_energy_eV_per_atom": -0.622, "energy_above_hull_meV_per_atom": 86, "cohesive_energy_eV_per_atom": 6.17, "band_gap_eV": 0.0, "states_at_fermi_level_per_eV_per_atom": 0.3, "unenhanced_sommerfeld_coefficient_mJ_per_K2_per_mol_of_atoms": 0.71, "density_g_per_cm3": 12.04, "volume_Å3_per_atom": 16.25, "magnetic_order": "antiferromagnetic", "kind_of_order_is_decided_in_this_method": true, "net_moment_μB_per_formula_unit": 0.0, "formation_energy_with_spin_orbit_eV_per_atom": -0.624, "band_gap_with_spin_orbit_eV": 0.0, "states_at_fermi_level_with_spin_orbit_per_eV_per_atom": 0.3, "dimensions_of_bonding": 3, "is_polar": false, "nearest_neighbours_Å": {"Hf–Fe": 2.76, "Sc–Fe": 2.76, "Sc–Ir": 2.76}, "neighbours": {"Sc": "4 Fe at 2.76 Å, 4 Ir at 2.76 Å and 6 Hf at 3.19 Å", "Hf": "4 Fe at 2.76 Å, 4 Ir at 2.76 Å and 6 Sc at 3.19 Å", "Fe": "4 Hf at 2.76 Å, 4 Sc at 2.76 Å and 6 Ir at 3.19 Å", "Ir": "4 Sc at 2.76 Å, 4 Hf at 2.76 Å and 6 Fe at 3.19 Å"}, "lowest_mixture_of_other_formulas": [{"formula": "Sc2Hf2Ir3", "space_group": "R-3m", "share_of_atoms": 0.438, "formation_energy_eV_per_atom": -1.031, "structure_is_from": "Alexandria"}, {"formula": "HfFe2", "space_group": "Fd-3m", "share_of_atoms": 0.375, "formation_energy_eV_per_atom": -0.256, "structure_is_from": "the Materials Project"}, {"formula": "Sc11Ir4", "space_group": "Fm-3m", "share_of_atoms": 0.134, "formation_energy_eV_per_atom": -0.746, "structure_is_from": "the Materials Project"}, {"formula": "ScIr", "space_group": "Pm-3m", "share_of_atoms": 0.054, "formation_energy_eV_per_atom": -1.122, "structure_is_from": "the Materials Project"}], "energy_above_that_mixture_meV_per_atom": 86}, "structure": {"cell": {"a": 6.383}, "sites": [["Sc", "4a", 0, 0, 0], ["Hf", "4b", 0.5, 0.5, 0.5], ["Fe", "4c", 0.25, 0.25, 0.25], ["Ir", "4d", 0.75, 0.75, 0.75]], "relaxed_in": "r²SCAN", "before_relaxation": {"source": "a calculated one from the Alexandria database", "space_group": "F-43m", "cell": {"a": 6.392}, "sites": [["Sc", "4a", 0, 0, 0], ["Hf", "4b", 0.5, 0.5, 0.5], ["Fe", "4c", 0.25, 0.25, 0.25], ["Ir", "4d", 0.75, 0.75, 0.75]]}}, "notes_on_the_results": {"notes": ["The formation energy is relative to hcp Sc (ferromagnetic in r²SCAN, unlike the real metal; the moments lower that metal by about 40 meV per Sc atom), hcp Hf, ferromagnetic bcc Fe and fcc Ir.", "In its magnetic order, a distortion strains the crystal by up to 0.5%, which is averaged out in the structure that is given."]}, "run_times": {"relaxation_and_ground_state": ["The learned potential PET-OMat, first guess at the structure, which DFT may not use (4 atoms): 10 s on 4 vCPUs (AMD EPYC).", "r²SCAN single point, 9 runs: from 6 s (4 atoms, 5×5×5 k-mesh, spin-polarised) to 48 s (8 atoms, 640 k-points, spin-polarised) on 4 vCPUs (AMD EPYC), summing to 3.0 min.", "r²SCAN single point, 3 runs (spin-polarised): from 33 s (16 atoms, 216 k-points, light settings) to 82 s (16 atoms, 864 k-points) on 16 vCPUs (AMD EPYC), summing to 2.5 min.", "r²SCAN relaxation, 2 runs (4 atoms, spin-polarised): 15 s (8×8×8 k-mesh, 4 steps) and 18 s (9×9×9 k-mesh, 5 steps) on 4 vCPUs (AMD EPYC).", "r²SCAN relaxation, 7 runs (spin-polarised): from 15 s (8 atoms, 256 k-points, 4 steps) to 80 s (16 atoms, 864 k-points, 3 steps) on 16 vCPUs (AMD EPYC), summing to 3.6 min.", "r²SCAN single point, 3 runs (spin-polarised, light settings): from 18 s (4 atoms, 864 k-points) to 1.7 min (8 atoms, 432 k-points) on 4 vCPUs (AMD EPYC), summing to 2.4 min.", "r²SCAN single point with band energies (8 atoms, 640 k-points, bands at 186 k-points, spin-polarised): 23 s on 16 vCPUs (AMD EPYC).", "r²SCAN single point with density of states (8 atoms, 245 k-points, 1,960-point k-mesh for the density of states, spin-polarised): 19 s on 16 vCPUs (AMD EPYC).", "r²SCAN+SOC single point with density of states (8 atoms, 245 k-points, 1,960-point k-mesh for the density of states): 36 s on 16 vCPUs (AMD EPYC).", "Together these used 2.4 vCPU-hours."]}}